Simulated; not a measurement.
{"formula": "VB3", "space_group": "C2/m", "property": "electric field gradients and quadrupole couplings", "method": {"name": "r²SCAN", "program": "dft", "known_error": "In our tests on 74 crystals, 83 quadrupole couplings of various elements lay typically 10% from the measured ones, and within 25% four times in five, though small ones can be far off."}, "notes": ["The gradients are for atoms at rest. Vzz is the tensor's principal value of largest size. A coupling is the size of eQVzz/h, for the isotope's tabulated quadrupole moment Q (Stone, IAEA, INDC(NDS)-0833, 2021). A site's number counts its element's sites in the structure's order."], "caution": "Some of these results are doubtful; see the notes after them.", "structure": {"cell": {"a": 7.586, "b": 2.942, "c": 5.89, "beta": 110.31}, "sites": [["V", "4i", 0.1914, 0, 0.1668], ["B", "4i", 0.0554, 0, 0.7162], ["B", "4i", 0.19, 0, 0.5257], ["B", "4i", 0.462, 0, 0.1229]], "relaxed_in": "r²SCAN", "starting_structure": "a calculated one from the Open Quantum Materials Database"}, "values": {"sites": {"V": {"Vzz_1e21_V_per_m2": -3.71, "asymmetry": 0.29, "isotope": "51V", "quadrupole_coupling_size_MHz": 4.66, "highest_NQR_line_MHz": 0.99}, "B1": {"Vzz_1e21_V_per_m2": 0.84, "asymmetry": 0.69, "Vzz_axis": "at 67° to its shortest bond (to B)", "isotope": "11B", "quadrupole_coupling_size_MHz": 0.825, "highest_NQR_line_MHz": 0.444}, "B2": {"Vzz_1e21_V_per_m2": -0.94, "asymmetry": 0.95, "Vzz_axis": "at 23° to its shortest bond (to B)", "isotope": "11B", "quadrupole_coupling_size_MHz": 0.92, "highest_NQR_line_MHz": 0.525}, "B3": {"Vzz_1e21_V_per_m2": 0.48, "asymmetry": 0.82, "Vzz_axis": "at 64° to its shortest bond (to B)", "isotope": "11B", "quadrupole_coupling_size_MHz": 0.469, "highest_NQR_line_MHz": 0.259}}}, "ground_state": {"method": "r²SCAN", "program": "dft", "energy_above_hull_meV_per_atom": 35, "magnetic_order": "none"}, "notes_on_the_results": {"notes": ["By Löwdin's projections, B1's p orbital along the axis of Vzz holds 0.76 electrons, and the two across it 0.86 each on average; B2's p orbital along the axis of Vzz holds 0.91 electrons, and the two across it 0.76 each on average; B3's p orbital along the axis of Vzz holds 0.84 electrons, and the two across it 0.88 each on average. These counts move charge from anions to cations, so they compare only between sites with like neighbours, and to about 0.03 electron. In our tests an imbalance of under 0.2 electron followed the gradient poorly.", "At V, a coarser mesh of k-points may change the gradient by up to a quarter, or by 0.04 × 10²¹ V/m² where it is small.", "Where the asymmetry is near 1, Vzz's sign and axis say little."]}, "run_times": {"this_property": ["r²SCAN single point with electric field gradients, 2 runs (8 atoms): 8 s (3,240 k-points) and 12 s (7,056 k-points) on 16 vCPUs (AMD EPYC).", "r²SCAN single point (8 atoms, 1,512 k-points): 7 s on 16 vCPUs (AMD EPYC).", "Together these used 7.2 vCPU-minutes."]}}